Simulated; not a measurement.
{"formula": "ScNi3", "space_group": "R-3m", "property": "electric field gradients and quadrupole couplings", "method": {"name": "r²SCAN", "program": "our DFT code", "known_error": "In our tests on 74 crystals, none a known magnet or with a U, 83 quadrupole couplings lay typically 10% from the measured ones, but small ones can be far off, and in four salts with nearly degenerate d orbitals Fe's Mössbauer splittings were mostly 1.6 to 3 times too large."}, "notes": ["The gradients are for atoms at rest. Vzz is the tensor's principal value of largest size. A coupling is the size of eQVzz/h, for the isotope's tabulated quadrupole moment Q (Stone, IAEA, INDC(NDS)-0833, 2021). A site's number counts its element's sites in the structure's order.", "The gradients are those of the magnetic state, whose order, uneven filling of the orbitals or slight distortion can give a site a gradient or an asymmetry that the structure's symmetry forbids. Where it makes a site's atoms differ, the largest is given. An NQR line leaves out the hyperfine field of that order, which would split it."], "caution": "Some of these results are doubtful; see the notes after them.", "values": {"sites": {"Sc1": {"Vzz_1e21_V_per_m2": 3.37, "asymmetry": 0.0, "Vzz_axis": "along c", "isotope": "45Sc", "quadrupole_coupling_size_MHz": 17.9, "highest_NQR_line_MHz": 3.84}, "Sc2": {"Vzz_1e21_V_per_m2": 0.53, "asymmetry": 0.0, "Vzz_axis": "along c", "isotope": "45Sc", "quadrupole_coupling_size_MHz": 2.8, "highest_NQR_line_MHz": 0.6}, "Ni1": {"Vzz_1e21_V_per_m2": -2.55, "asymmetry": 0.0, "isotope": "61Ni", "quadrupole_coupling_size_MHz": 9.98, "highest_NQR_line_MHz": 4.99}, "Ni2": {"Vzz_1e21_V_per_m2": 1.01, "asymmetry": 0.0, "isotope": "61Ni", "quadrupole_coupling_size_MHz": 3.95, "highest_NQR_line_MHz": 1.97}, "Ni3": {"Vzz_1e21_V_per_m2": -3.09, "asymmetry": 0.35, "isotope": "61Ni", "quadrupole_coupling_size_MHz": 12.1, "highest_NQR_line_MHz": 6.17}}}, "structure": {"cell": {"a": 4.773, "c": 23.52}, "sites": [["Sc", "3a", 0, 0, 0], ["Sc", "6c", 0, 0, 0.1393], ["Ni", "3b", 0, 0, 0.5], ["Ni", "6c", 0, 0, 0.3337], ["Ni", "18h", 0.1651, 0.8349, 0.25]], "relaxed_in": "r²SCAN", "starting_structure": "a calculated one from the Alexandria database"}, "ground_state": {"method": "r²SCAN", "program": "our DFT code", "energy_above_hull_meV_per_atom": 0, "magnetic_order": "ferromagnetic"}, "notes_on_the_results": {"notes": ["The gradient at Ni1, Ni2 and Ni3 is less sure than the known error says. In our repeats of gradients over 0.3 × 10²¹ V/m² that passed our other checks, our DFT code's and VASP's sizes differed by over a quarter at 17 of 48 sites of Ni and 12 of 44 of Ir, against 4% of all others.", "At Ni1, Ni2 and Ni3, a coarser mesh of k-points may change the gradient by up to a quarter, or by 0.04 × 10²¹ V/m² where it is small.", "The remaining notes are on the crystal's structure and ground state.", "Learned potentials relaxed some other structures of this formula and put them higher, and DFT didn't calculate them, so one may still be lower.", "DFT often gives a metal weak moments that the real one lacks, so this one's may not be real."]}, "run_times": {"this_property": ["Our DFT code, r²SCAN single point with electric field gradients, 2 runs (12 atoms, spin-polarised): 44 s (784 k-points) and 54 s (1,323 k-points) on 16 vCPUs (AMD EPYC)."]}}